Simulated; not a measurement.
{"formula": "NaCaCeF6", "space_group": "P3", "property": "refractive index and optical absorption", "method": {"name": "r²SCAN+U by independent particles, moved to HSE06's gap, without excitons, local fields, phonons or spin–orbit coupling", "program": "dft", "known_error": "We have no test on magnets, and in our tests on 54 other crystals with direct gaps over 1.2 eV, it missed the refractive index measured below the gap by 3% on average."}, "notes": ["Spin–orbit coupling, which is left out, splits a partly filled f shell, and may change the gap and this spectrum markedly.", "The onsets share the error of HSE06's gap. We have no test on such magnets, and in our tests on 44 magnetic insulators of 3d metals HSE06 missed the measured gap by 0.7 eV on average.", "The remaining notes are on the crystal's structure and ground state.", "In our tests on UO₂, CeO₂ and CeF₃, the gap in r²SCAN+U was about 1 to 3 eV too narrow (against the measured gaps in Chen and Kaltsoyannis, J. Phys. Chem. C 126, 11426, 2022; Lukens et al., Chemical Science, 2023; and Itoh et al., Journal of Luminescence, 2009).", "r²SCAN+U can choose the wrong magnetic order, or give one to a crystal that really has none."], "caution": "Some of these results are doubtful; see the notes after them.", "values": {"refractive_index_at_long_wavelengths": 1.49, "electronic_permittivity": 2.22, "refractive_index_at_589_nm": 1.5, "refractive_index_at_589_nm_by_polarisation": {"across c": 1.49, "along c": 1.5}, "birefringence_at_long_wavelengths": 0.01, "birefringence_at_589_nm": 0.011, "abbe_number": 110, "onset_of_direct_absorption_at_1_per_μm_eV": 5.52, "onset_above_band_gap_eV": 0.69, "onset_of_direct_absorption_at_10_per_μm_eV": 9.36, "direct_absorption_at_589_nm_per_μm": 0, "efficiency_of_an_ideal_solar_cell_0.5_μm_thick_by_direct_absorption_percent": 0.0}, "structure": {"cell": {"a": 6.048, "c": 3.714}, "sites": [["Na", "1a", 0, 0, 0], ["Ca", "1b", "1/3", "2/3", 0.2361], ["Ce", "1c", "2/3", "1/3", 0.7186], ["F", "3d", 0.0853, 0.7001, 0.7324], ["F", "3d", 0.3895, 0.0816, 0.2225]], "relaxed_in": "r²SCAN+U (U = 1 eV on Ce)", "starting_structure": "a calculated one, made by putting other elements into a structure from the Materials Project or the Crystallography Open Database and relaxing it with the learned potential PET-OMat"}, "ground_state": {"method": "r²SCAN+U", "program": "dft", "energy_above_hull_meV_per_atom": 0, "magnetic_order": "antiferromagnetic"}, "notes_on_the_results": {"notes": ["Every transition is moved up by 2.78 eV, which makes the least direct gap 4.83 eV, as in HSE06. That is also its band gap.", "The transition across r²SCAN+U's least direct gap is forbidden or nearly so: its Kane energy 2|p|²/m is under 0.01 eV. No transition at that point up to 3.0 eV higher has a mean Kane energy of 1 eV.", "Direct absorption that is under 1 per μm, but can still matter in a thick piece, begins at the least direct gap of 4.83 eV.", "Some polarisation reaches 1 per μm at 5.50 eV, but from 5.80 to 6.67 eV none does, and only at 7.80 eV do they all. By axis, it is first reached at 7.80 eV across c and 5.50 eV along c. In between, the strongest absorption falls back to 0.00 per μm, at 5.98 eV.", "Up to 12 eV, the mean ε₂, smoothed by 0.1 eV, has peaks of 0.16 at 7.9 eV, 0.32 at 9.5 eV and 0.60 at 10.4 eV.", "The shift exceeds the gap that it corrects, so the strength of the absorption near the edge is uncertain. Where that absorption is strong, the index is uncertain too, even at long wavelengths. In a magnet one shift for all transitions is crude, and those within an ion's own shell, which colour many such crystals, are missing. r²SCAN+U misplaces the f levels of Ce, so the transitions from or to them are unreliable.", "A weaker band lies below the main absorption, and the onset at 1 per μm may be either's."]}, "run_times": {"this_property": ["HSE06 single point with band energies (18 atoms, 36 k-points, bands at 7 k-points, spin-polarised): 6.1 min on 16 vCPUs (AMD EPYC).", "r²SCAN+U single point with independent-particle optics, 2 runs (18 atoms, 144 k-points, spin-polarised): 60 s (1 k-point for the optics, 60 empty bands) and 20 min (86 empty bands, k·p interpolation between the k-points) on 16 vCPUs (AMD EPYC).", "Together these used 7.2 vCPU-hours."]}}